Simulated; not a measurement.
{"formula": "C11H11N3O2S", "space_group": "P-1", "property": "Bader charges", "method": {"name": "r²SCAN+rVV10, with Bader's analysis of the density", "program": "our DFT code", "known_error": "In our tests on over 100 crystals, our DFT code's and VASP's mean charges of an element differed by 0.01 e in the median, and by about 0.3 e at most, in perchlorates, where our DFT code's match a calculation with all the electrons."}, "notes": ["Sites are numbered by element in the order of the structure's list, and are given only where an element's atoms differ by 0.05 e or more.", "A Bader charge is not an oxidation state: in a salt it's usually smaller, and in an alloy it also counts how the atoms share the space.", "Our own script averages the atoms' charges, and gives any maximum of the density on a bond between two like atoms of a non-metal or metalloid to those atoms.", "The remaining notes are on the crystal's structure and ground state.", "In a crystal of molecules, the gap in r²SCAN+rVV10 was typically 35 to 45% narrower than by G₀W₀ in our tests."], "values": {"mean_charges_e": {"C": 0.22, "H": 0.12, "O": -1.38, "N": -1.36, "S": 3.19}, "charges_of_unlike_sites_e": {"C1": 0.0, "C2": 0.55, "C3": 0.56, "C4": 1.63, "C5": -0.01, "C6": -0.04, "C7": -0.03, "C8": -0.04, "C9": -0.03, "C10": -0.21, "C11": 0.0, "H1": 0.12, "H2": 0.09, "H3": 0.05, "H4": 0.13, "H5": 0.07, "H6": 0.04, "H7": 0.13, "H8": 0.05, "H9": 0.04, "H10": 0.54, "H11": 0.04, "N1": -1.29, "N2": -1.3, "N3": -1.5}, "mean_basin_volumes_Å3": {"C": 10.0, "H": 6.1, "O": 18.5, "N": 14.8, "S": 5.6}}, "structure": {"cell": {"a": 5.868, "b": 7.742, "c": 11.929, "alpha": 83.46, "beta": 89.91, "gamma": 90.66}, "sites": [["C", "2i", 0.0696, 0.2665, 0.3819], ["C", "2i", 0.0941, 0.419, 0.3102], ["C", "2i", 0.119, 0.7441, 0.5471], ["C", "2i", 0.221, 0.4701, 0.6177], ["C", "2i", 0.2679, 0.1595, 0.9101], ["C", "2i", 0.2961, 0.7185, 0.0491], ["C", "2i", 0.3286, 0.1952, 0.0178], ["C", "2i", 0.3511, 0.7579, 0.1562], ["C", "2i", 0.3864, 0.7026, 0.8452], ["C", "2i", 0.4287, 0.1835, 0.8241], ["C", "2i", 0.4539, 0.7423, 0.9605], ["H", "2i", 0.1875, 0.1603, 0.3812], ["H", "2i", 0.099, 0.1122, 0.8923], ["H", "2i", 0.1261, 0.6701, 0.0333], ["H", "2i", 0.1566, 0.8587, 0.4888], ["H", "2i", 0.2346, 0.4378, 0.2504], ["H", "2i", 0.2163, 0.7514, 0.8236], ["H", "2i", 0.2243, 0.7443, 0.2231], ["H", "2i", 0.2061, 0.1723, 0.0864], ["H", "2i", 0.3808, 0.5618, 0.8417], ["H", "2i", 0.5061, 0.3552, 0.5537], ["H", "2i", 0.5036, 0.7618, 0.7806], ["O", "2i", 0.1293, 0.0741, 0.687], ["O", "2i", 0.4597, 0.9489, 0.3596], ["N", "2i", 0.0502, 0.4488, 0.6916], ["N", "2i", 0.2644, 0.6133, 0.5457], ["N", "2i", 0.3716, 0.3365, 0.612], ["S", "2i", 0.3571, 0.1434, 0.6863]], "relaxed_in": "r²SCAN+rVV10", "starting_structure": "a measured one from the Crystallography Open Database"}, "ground_state": {"method": "r²SCAN+rVV10", "program": "our DFT code", "energy_above_hull_meV_per_atom": 236, "magnetic_order": "none"}, "notes_on_the_results": {"notes": ["The remaining notes are on the crystal's structure and ground state.", "Its volume ends 7% smaller than in the measured structure from which it began. The calculation leaves out thermal and zero-point expansion."]}, "run_times": {"this_property": ["Our DFT code, r²SCAN+rVV10 single point with Bader charges (56 atoms, 80 k-points): 21 s on 16 vCPUs (AMD EPYC)."]}}